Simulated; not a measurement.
{"formula": "SrAl2Se4", "space_group": "Cccm", "property": "point defect", "of": {"defect": "Br on Se's site", "site": ["Se", "8l", 0.2365, 0.9167, 0]}, "method": {"name": "HSE06 supercell at one k-point, with the atoms held where r²SCAN+rVV10 left them after a search in PBEsol, and corrected for its size", "program": "VASP 6.6.1, with our DFT code for the band gap and the permittivities, and pydefect 0.10.1 for the correction"}, "notes": ["Charges from +1 to −3 were calculated, in a supercell of 56 atoms whose images lie 12.4 Å apart. There, at one mean-value k-point, away from Γ, VASP relaxed 20 defect structures with PBEsol, and then, with r²SCAN+rVV10, the best at each charge that the defect held. A relaxation stops, often at its first step in the second functional, once it is predicted to gain under 4 meV more in the first or 8 meV in the second, and that gain is counted. One that runs out of steps may have up to 50 meV left. The size correction (after Kumagai and Oba) uses a static permittivity of 7.9 to 9.6 by axis. Of two sites it is on the one that is lowest at a charge of +1, by 0.00 eV in PBEsol. Its other charges were started only there, and on another site its levels may differ.", "Only the nearest neighbours are listed, so longer bonds may be left out.", "The remaining notes are on the crystal's structure and ground state.", "The gap in r²SCAN+rVV10 is typically 20 to 30% too narrow, by our tests."], "caution": "Some of these results are doubtful; see the notes after them.", "structure": {"cell": {"a": 6.204, "b": 10.927, "c": 10.959}, "sites": [["Sr", "4a", 0, 0, 0.25], ["Al", "8l", 0.001, 0.2591, 0], ["Se", "8k", 0.25, 0.25, 0.1672], ["Se", "8l", 0.2365, 0.9167, 0]], "relaxed_in": "r²SCAN+rVV10", "starting_structure": "a calculated one from the Materials Project"}, "values": {"host_band_gap_eV": 4.1, "stable_charges": [1, -1], "transition_levels": [{"charges": "+1/-1", "above_valence_band_eV": 2.97, "below_conduction_band_eV": 1.13}]}, "ground_state": {"method": "r²SCAN+rVV10", "program": "our DFT code", "energy_above_hull_meV_per_atom": 0, "magnetic_order": "none"}, "notes_on_the_results": {"notes": ["VASP then ran HSE06 on five of the defect's structures and on the perfect cell, with the atoms held. Those are the states that were stable in r²SCAN or might become so, and the hybrid hasn't tested any other charge. The valence-band top is the perfect cell's highest level, moved by r²SCAN's step from its k-point to the true top, and the gap of 4.1 eV is HSE06's by our DFT code.", "As the Fermi level rises through the gap, the defect's charge goes from +1 to −1. (+1/−1) lies 2.97 eV above the valence-band top and 1.13 eV below the conduction-band bottom. It takes more than one electron at once (negative U), and there the charge 0 lies 0.32 eV higher.", "Counting from the valence-band top, the study from r²SCAN+rVV10's energies, in the same gap, has (+1/−1) at 3.00 eV; (−1/−2) at 4.08 eV. Not all of that study's levels are settled.", "At a charge of +1, it has 2 Al at 2.47 to 2.58 Å and 2 Sr at 3.43 Å, where Se had 2 Al at 2.38 to 2.42 Å and 2 Sr at 3.24 Å. At a charge of −1, it has 2 Al at 2.48 to 2.93 Å and 2 Sr at 3.32 Å, where Se had 2 Al at 2.38 to 2.42 Å and 2 Sr at 3.24 Å (of which 1 Al is now 3.54 Å away), and lies 0.9 Å off the site, and one Se atom has moved 0.8 Å away from the defect's site.", "HSE06 often makes so wide a gap too narrow, by a few tenths of an eV or, in the widest, by over 2 eV, so levels may lie further from one edge or both than is given, and one just inside the true gap may be missed."], "on_the_method": {"known_error": "Twenty donors' levels were 0.13 eV from measured ones on average, but the eight deeper than 0.1 eV were 0.3 off and the worst 1.2."}}, "run_times": {"this_property": ["Our DFT code, r²SCAN single point, 2 runs (14 atoms): 10 s (32 k-points) and 17 s (108 k-points) on 4 vCPUs (AMD EPYC).", "Our DFT code, r²SCAN single point with band energies (14 atoms, 32 k-points, bands at 57 k-points): 11 s on 16 vCPUs (AMD EPYC).", "Our DFT code, r²SCAN single point with band energies (14 atoms, 32 k-points, bands at 26 k-points): 15 s on 4 vCPUs (AMD EPYC).", "Our DFT code, HSE06 single point with band energies (14 atoms, 18 k-points, bands at 5 k-points): 47 s on 16 vCPUs (AMD EPYC).", "Our DFT code, r²SCAN single point with band energies (14 atoms, 75 k-points, bands at 4 k-points): 9 s on 4 vCPUs (AMD EPYC).", "Our DFT code, r²SCAN DFPT Γ-point phonons, permittivity and Born charges with their ground state (14 atoms, 32 k-points, further k-points of its own for the field's response): 22 s on 16 vCPUs (AMD EPYC).", "pydefect, finite-size charge corrections, 25 runs: 1 to 3 s each on 4 vCPUs (AMD EPYC), summing to 53 s.", "Its runs, timed or not, include those on the perfect crystal, and the semilocal search for the defect's structures."]}}